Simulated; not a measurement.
{"formula": "FrMgBr3", "space_group": "P6_3/mmc", "property": "refractive index and optical absorption", "method": {"name": "r²SCAN+rVV10 by independent particles, moved to HSE06's gap, without excitons, local fields, phonons or spin–orbit coupling", "program": "dft", "known_error": "In our tests on 54 crystals with direct gaps over 1.2 eV, it missed the refractive index measured below the gap by 3% on average, while Abbe numbers were about a quarter too high, and absorption near the edge was often only half the measured."}, "notes": ["The onsets rest on HSE06's gap, which is too narrow in such halides, and leave out excitons, which lower a real edge and so take back part of that error. In our tests on five, that gap lay from 1.5 eV under the measured edge of absorption to 0.3 above it.", "The remaining notes are on the crystal's structure and ground state.", "Nearly all the compounds of Fr from which the hull is built are copies of like elements' compounds, so a missing competing phase is likelier than usual.", "The gap of a halide in r²SCAN+rVV10 is typically 25 to 35% too narrow, by our tests."], "caution": "Some of these results are doubtful; see the notes after them.", "values": {"refractive_index_at_long_wavelengths": 1.8, "electronic_permittivity": 3.23, "refractive_index_at_589_nm": 1.83, "birefringence_at_long_wavelengths": 0.002, "birefringence_at_589_nm": 0.002, "abbe_number": 39, "onset_of_direct_absorption_at_1_per_μm_eV": 5.53, "onset_above_band_gap_eV": 0.23, "onset_of_direct_absorption_at_10_per_μm_eV": 6.46, "direct_absorption_at_589_nm_per_μm": 0, "efficiency_of_an_ideal_solar_cell_0.5_μm_thick_by_direct_absorption_percent": 0.0}, "structure": {"cell": {"a": 7.637, "c": 6.469}, "sites": [["Fr", "2c", "1/3", "2/3", 0.25], ["Mg", "2a", 0, 0, 0], ["Br", "6h", 0.8396, 0.6792, 0.25]], "relaxed_in": "r²SCAN+rVV10", "starting_structure": "a guess, made by putting other elements into another crystal's structure, with its cell estimated from like compounds, by learned potentials and a fit to DFT's volumes"}, "ground_state": {"method": "r²SCAN+rVV10", "program": "dft", "energy_above_hull_meV_per_atom": 0, "magnetic_order": "none"}, "notes_on_the_results": {"notes": ["Every transition is moved up by 0.50 eV, which makes the least direct gap 5.30 eV, as in HSE06. That is also its band gap.", "The transition across r²SCAN+rVV10's least direct gap, at Γ, is forbidden or nearly so: its Kane energy 2|p|²/m is under 0.01 eV. The first transition at that point whose mean Kane energy is 1 eV or more lies 0.21 eV higher.", "Some polarisation reaches 1 per μm at 5.52 eV, and at 5.69 eV all of them do, a spread of 0.17 eV. By axis, it is first reached at 5.52 eV across c and 5.69 eV along c.", "Up to 12 eV, the mean ε₂, smoothed by 0.1 eV, has a peak of 6.1 at 8.6 eV.", "Spin–orbit coupling, which is left out, narrows the least direct gap by 0.08 eV, and may move the onsets by as much."]}, "run_times": {"this_property": ["HSE06 single point with band energies (10 atoms, 3×3×3 k-mesh, bands at 4 k-points): 15 s on 16 vCPUs (Intel Xeon).", "r²SCAN+rVV10 single point with independent-particle optics, 2 runs (10 atoms, 80 k-points): 40 s (1 k-point for the optics, 31 empty bands) and 6.0 min (57 empty bands, k·p interpolation between the k-points) on 4 vCPUs (Intel Xeon).", "Together these used 31 vCPU-minutes."]}}